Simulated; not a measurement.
{"formula": "YV4Fe8", "space_group": "I4/mmm", "property": "Bader charges", "method": {"name": "r²SCAN, with Bader's analysis of the density", "program": "our DFT code", "known_error": "In our tests on over 100 crystals, our DFT code's and VASP's mean charges of an element differed by 0.01 e in the median, and by about 0.3 e at most, in perchlorates, where our DFT code's match a calculation with all the electrons."}, "notes": ["A Bader charge is not an oxidation state: in a salt it's usually smaller, and in an alloy it also counts how the atoms share the space.", "Our own script averages the atoms' charges, and gives any maximum of the density on a bond between two like atoms of a non-metal or metalloid to those atoms.", "Electrons between the atoms, as in an electride, count as an atom's unless the density has a maximum there.", "The remaining notes are on the crystal's structure and ground state.", "r²SCAN puts the magnetic metals Cr, Fe and Co too low in energy beside many of their compounds, so one that has been made can seem unstable, most of all where that element is among its competing phases.", "r²SCAN can give a metal moments that are too large, or that the real one lacks, and can choose the wrong order."], "structure": {"cell": {"a": 8.616, "c": 4.747}, "sites": [["Y", "2a", 0, 0, 0], ["V", "8i", 0.3583, 0, 0], ["Fe", "8f", 0.25, 0.25, 0.25], ["Fe", "8j", 0.2727, 0.5, 0]], "relaxed_in": "r²SCAN", "starting_structure": "a guess, made by putting other elements into another crystal's structure, and relaxing or resizing it with learned potentials"}, "values": {"mean_charges_e": {"Y": 1.64, "V": 0.65, "Fe": -0.53}, "mean_basin_volumes_Å3": {"Y": 14.7, "V": 11.7, "Fe": 14.3}}, "ground_state": {"method": "r²SCAN", "program": "our DFT code", "energy_above_hull_meV_per_atom": 79, "magnetic_order": "ferrimagnetic"}, "run_times": {"this_property": ["Our DFT code, r²SCAN single point with Bader charges (13 atoms, 648 k-points, spin-polarised): 71 s on 16 vCPUs (Intel Xeon)."]}}